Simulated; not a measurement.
{"series": "interstitial C in a stack of amorphous Al₂O₃ on amorphous In₃GaZn₂O₈, by its depth at interface 2, amorphous In₃GaZn₂O₈ over amorphous Al₂O₃", "what_changes": "its depth, and with it the local bonds and strain, and the potential of any built-in field, which in a glass is an accident of this small cell", "about": "These values are gathered from the members' own records, and the series may have further members that aren't given here. A pair of members is compared in the methods that have both. The methods disagree on it if two put it in opposite orders, each by more than any stated margin, and it's otherwise too close to tell if one is within that margin. Signs are counted likewise. A percentage is null where the mean size is within the margin. Agreement between methods doesn't show that they're right.", "quantities": [{"quantity": "the formation energy of charge +2, in eV, with atoms exchanged with their elements and the Fermi level at the valence edge of amorphous In₃GaZn₂O₈"}, {"quantity": "the level +2/+1, in eV over the valence edge of amorphous In₃GaZn₂O₈", "methods_and_checks": ["Plane-wave PAW DFT, with waves that fade out about a cutoff of 510 eV and end at 561, the one k-point (¼, ¼, ¼) and 0.01 eV of Gaussian smearing. The meta-GGA r²SCAN and the screened hybrid HSE06 each relaxed all the atoms, at a fixed lattice. Each cell is a periodic stack of 200 to 350 atoms or so, and a charge's images are corrected for in a model of layered dielectrics. Each charge has the lowest form that a search found near that site with the charge kept at the defect. Where a level lies outside the stack's gap, one of its charges is only metastable, and may lie several eV over a form that gives its carrier to the bands. A layer's band edges are calculated apart, in the same functional on a k-mesh, and lined up by the potential at its inner atoms. They are the bulk material's, and lack a thin layer's confinement, though a monolayer's are those of the lone sheet. A crystal's have r²SCAN's shift from spin–orbit coupling, which nothing else has, and a glass's lie in the tails of its bands. Against 10 measured levels of dangling bonds at Si and SiC under SiO₂, HSE06 was 0.58 eV off on average (28% of the gap). That failed our check, as it did no better between like cases than predicting no change. On Si its +1/0 levels were on average 0.31 eV too low (28%), and its 0/−1 levels 0.13 eV too high (12%). On SiC those of a C adatom over a second-layer C, which may not be the measured centre, were 2.01 eV too high (62%). Against 46 measured levels of main-group defects in bulk crystals, placed in the middle of such stacks' channels, HSE06 gave a value for 43, and was 0.13 eV off on average (7% of the gap). That missed our marks, but beat predicting no change between like cases. Against 24 measured levels of transition metals placed likewise, HSE06 was 0.18 eV off on average (13% of the gap). That passed our check. Against 9 measured levels in insulators, which are less surely assigned, HSE06 gave a value for 7, and was 0.54 eV off on average (8% of the insulator's calculated gap), mostly too low. That missed our marks, but beat predicting no change between like cases. Against 36 measured valence offsets at insulators, HSE06 was 0.73 eV off on average (36% of their size), mostly too low. That missed our marks, but beat predicting no change between like cases. HSE06's isotropic hyperfine couplings were a median of 22% from 9 measured ones. That missed our marks, but beat predicting no change between like cases."], "members": [{"member": "in charge +2, 5.6 Å into the amorphous Al₂O₃ from interface 2, amorphous In₃GaZn₂O₈ over amorphous Al₂O₃; in charge +1, 5.6 Å into the amorphous Al₂O₃ from interface 2, amorphous In₃GaZn₂O₈ over amorphous Al₂O₃ (started beside O71)", "note": "In HSE06 these two charges are never the lowest together. In a cell of twice the area, charge +2 and +1 relaxed to other bonds, which is part of its change there.", "HSE06": 3.3, "HISS": 3.79, "TASK": 2.54, "r²SCAN": 2.37}, {"member": "in charge +2, 2.0 Å into the amorphous Al₂O₃ from interface 2, amorphous In₃GaZn₂O₈ over amorphous Al₂O₃; in charge +1, 1.8 Å into the amorphous Al₂O₃ from interface 2, amorphous In₃GaZn₂O₈ over amorphous Al₂O₃ (started beside O73)", "note": "In HSE06 these two charges are never the lowest together. In HSE06 these atoms have left their sites in the clean stack, by up to 1.6 Å: in charge +1 and 0, O73. The energies and levels of such a charge include that rearrangement. In HSE06's charge +4 the stack has rebonded well beyond the defect, and an atom over 5 Å away has moved by over 1 Å. Its energy and levels include that rearrangement. In HSE06's charge +4 the atoms that have moved or rebonded reach nearly or right across the cell, so that form may need its own periodic images. A cell of twice the area gave no check of it. In HSE06 the far atoms' potential fits the model of charge +4 poorly, so its correction is less sure.", "HSE06": 4.67, "HISS": 5.41, "TASK": 3.56, "r²SCAN": 3.62}, {"member": "in charge +2, 0.2 Å into the amorphous Al₂O₃ from interface 2, amorphous In₃GaZn₂O₈ over amorphous Al₂O₃; in charge +1, 0.1 Å into the amorphous Al₂O₃ from interface 2, amorphous In₃GaZn₂O₈ over amorphous Al₂O₃ (started beside O136)", "note": "In HSE06 these two charges are never the lowest together. In HSE06 these atoms have left their sites in the clean stack, by up to 2.6 Å: in charge 0, O257. The energies and levels of such a charge include that rearrangement. In HSE06's charge +2, +1 and 0 the stack has rebonded well beyond the defect, and an atom over 5 Å away has moved by over 1 Å. Its energy and levels include that rearrangement. In HSE06's charge 0 the added atom has pushed one of the stack's own over 2 Å away. The place given is the added atom's, and the trap may lie several Å from it. In HSE06's charge +2, +1 and 0 the atoms that have moved or rebonded reach nearly or right across the cell, so that form may need its own periodic images. ", "HSE06": 3.68, "HISS": 4.19, "TASK": 3.0}, {"member": "in charge +2, 4.5 Å into the amorphous In₃GaZn₂O₈ from interface 2, amorphous In₃GaZn₂O₈ over amorphous Al₂O₃; in charge +1, 2.4 Å into the amorphous In₃GaZn₂O₈ from interface 2, amorphous In₃GaZn₂O₈ over amorphous Al₂O₃ (started beside O135)", "note": "In HSE06 these two charges are never the lowest together. In HSE06 these atoms have left their sites in the clean stack, by up to 1.7 Å: in charge +4, +3 and +2, In34 and Zn58. The energies and levels of such a charge include that rearrangement. In HSE06's charge +4, +3 and +2 the stack has rebonded well beyond the defect, and an atom over 5 Å away has moved by over 1 Å. Its energy and levels include that rearrangement. In a cell of twice the area, charge +1 relaxed to other bonds, which is part of its change there. In HSE06's charge +4, +3 and +2 the atoms that have moved or rebonded reach nearly or right across the cell, so that form may need its own periodic images. In HSE06 the far atoms' potential fits the model of charge +4 poorly, so its correction is less sure.", "HSE06": 4.34, "HISS": 4.96, "TASK": 2.95, "r²SCAN": 3.11}]}, {"quantity": "the formation energy of charge +1, in eV, with atoms exchanged with their elements and the Fermi level at the valence edge of amorphous In₃GaZn₂O₈"}, {"quantity": "the level +2/0, in eV over the valence edge of amorphous In₃GaZn₂O₈", "methods_and_checks": ["Plane-wave PAW DFT, with waves that fade out about a cutoff of 510 eV and end at 561, the one k-point (¼, ¼, ¼) and 0.01 eV of Gaussian smearing. The meta-GGA r²SCAN and the screened hybrid HSE06 each relaxed all the atoms, at a fixed lattice. Each cell is a periodic stack of 200 to 350 atoms or so, and a charge's images are corrected for in a model of layered dielectrics. Each charge has the lowest form that a search found near that site with the charge kept at the defect. Where a level lies outside the stack's gap, one of its charges is only metastable, and may lie several eV over a form that gives its carrier to the bands. A layer's band edges are calculated apart, in the same functional on a k-mesh, and lined up by the potential at its inner atoms. They are the bulk material's, and lack a thin layer's confinement, though a monolayer's are those of the lone sheet. A crystal's have r²SCAN's shift from spin–orbit coupling, which nothing else has, and a glass's lie in the tails of its bands. Against 10 measured levels of dangling bonds at Si and SiC under SiO₂, HSE06 was 0.58 eV off on average (28% of the gap). That failed our check, as it did no better between like cases than predicting no change. On Si its +1/0 levels were on average 0.31 eV too low (28%), and its 0/−1 levels 0.13 eV too high (12%). On SiC those of a C adatom over a second-layer C, which may not be the measured centre, were 2.01 eV too high (62%). Against 46 measured levels of main-group defects in bulk crystals, placed in the middle of such stacks' channels, HSE06 gave a value for 43, and was 0.13 eV off on average (7% of the gap). That missed our marks, but beat predicting no change between like cases. Against 24 measured levels of transition metals placed likewise, HSE06 was 0.18 eV off on average (13% of the gap). That passed our check. Against 9 measured levels in insulators, which are less surely assigned, HSE06 gave a value for 7, and was 0.54 eV off on average (8% of the insulator's calculated gap), mostly too low. That missed our marks, but beat predicting no change between like cases. Against 36 measured valence offsets at insulators, HSE06 was 0.73 eV off on average (36% of their size), mostly too low. That missed our marks, but beat predicting no change between like cases. HSE06's isotropic hyperfine couplings were a median of 22% from 9 measured ones. That missed our marks, but beat predicting no change between like cases."], "members": [{"member": "in charge +2, 5.6 Å into the amorphous Al₂O₃ from interface 2, amorphous In₃GaZn₂O₈ over amorphous Al₂O₃; in charge 0, 5.1 Å into the amorphous Al₂O₃ from interface 2, amorphous In₃GaZn₂O₈ over amorphous Al₂O₃ (started beside O71)", "note": "In a cell of twice the area, charge +2 and +1 relaxed to other bonds, which is part of its change there.", "HSE06": 2.98, "TASK": 2.26, "r²SCAN": 2.11}, {"member": "in charge +2, 2.0 Å into the amorphous Al₂O₃ from interface 2, amorphous In₃GaZn₂O₈ over amorphous Al₂O₃; in charge 0, 1.9 Å into the amorphous Al₂O₃ from interface 2, amorphous In₃GaZn₂O₈ over amorphous Al₂O₃ (started beside O73)", "note": "In HSE06 these atoms have left their sites in the clean stack, by up to 1.6 Å: in charge +1 and 0, O73. The energies and levels of such a charge include that rearrangement. In HSE06's charge +4 the stack has rebonded well beyond the defect, and an atom over 5 Å away has moved by over 1 Å. Its energy and levels include that rearrangement. In HSE06's charge +4 the atoms that have moved or rebonded reach nearly or right across the cell, so that form may need its own periodic images. A cell of twice the area gave no check of it. In HSE06 the far atoms' potential fits the model of charge +4 poorly, so its correction is less sure."}, {"member": "in charge +2, 0.2 Å into the amorphous Al₂O₃ from interface 2, amorphous In₃GaZn₂O₈ over amorphous Al₂O₃; in charge 0, 1.2 Å into the amorphous Al₂O₃ from interface 2, amorphous In₃GaZn₂O₈ over amorphous Al₂O₃ (started beside O136)", "note": "In HSE06 these atoms have left their sites in the clean stack, by up to 2.6 Å: in charge 0, O257. The energies and levels of such a charge include that rearrangement. In HSE06's charge +2, +1 and 0 the stack has rebonded well beyond the defect, and an atom over 5 Å away has moved by over 1 Å. Its energy and levels include that rearrangement. In HSE06's charge 0 the added atom has pushed one of the stack's own over 2 Å away. The place given is the added atom's, and the trap may lie several Å from it. In HSE06's charge +2, +1 and 0 the atoms that have moved or rebonded reach nearly or right across the cell, so that form may need its own periodic images. ", "HSE06": 2.83, "HISS": 3.46, "TASK": 2.03, "r²SCAN": 1.96}, {"member": "in charge +2, 4.5 Å into the amorphous In₃GaZn₂O₈ from interface 2, amorphous In₃GaZn₂O₈ over amorphous Al₂O₃; in charge 0, 2.5 Å into the amorphous In₃GaZn₂O₈ from interface 2, amorphous In₃GaZn₂O₈ over amorphous Al₂O₃ (started beside O135)", "note": "In HSE06 these atoms have left their sites in the clean stack, by up to 1.7 Å: in charge +4, +3 and +2, In34 and Zn58. The energies and levels of such a charge include that rearrangement. In HSE06's charge +4, +3 and +2 the stack has rebonded well beyond the defect, and an atom over 5 Å away has moved by over 1 Å. Its energy and levels include that rearrangement. In a cell of twice the area, charge +1 relaxed to other bonds, which is part of its change there. In HSE06's charge +4, +3 and +2 the atoms that have moved or rebonded reach nearly or right across the cell, so that form may need its own periodic images. In HSE06 the far atoms' potential fits the model of charge +4 poorly, so its correction is less sure.", "HSE06": 3.21, "HISS": 3.79, "TASK": 2.15, "r²SCAN": 2.19}]}, {"quantity": "the level +1/0, in eV over the valence edge of amorphous In₃GaZn₂O₈", "methods_and_checks": ["Plane-wave PAW DFT, with waves that fade out about a cutoff of 510 eV and end at 561, the one k-point (¼, ¼, ¼) and 0.01 eV of Gaussian smearing. The meta-GGA r²SCAN and the screened hybrid HSE06 each relaxed all the atoms, at a fixed lattice. Each cell is a periodic stack of 200 to 350 atoms or so, and a charge's images are corrected for in a model of layered dielectrics. Each charge has the lowest form that a search found near that site with the charge kept at the defect. Where a level lies outside the stack's gap, one of its charges is only metastable, and may lie several eV over a form that gives its carrier to the bands. A layer's band edges are calculated apart, in the same functional on a k-mesh, and lined up by the potential at its inner atoms. They are the bulk material's, and lack a thin layer's confinement, though a monolayer's are those of the lone sheet. A crystal's have r²SCAN's shift from spin–orbit coupling, which nothing else has, and a glass's lie in the tails of its bands. Against 10 measured levels of dangling bonds at Si and SiC under SiO₂, HSE06 was 0.58 eV off on average (28% of the gap). That failed our check, as it did no better between like cases than predicting no change. On Si its +1/0 levels were on average 0.31 eV too low (28%), and its 0/−1 levels 0.13 eV too high (12%). On SiC those of a C adatom over a second-layer C, which may not be the measured centre, were 2.01 eV too high (62%). Against 46 measured levels of main-group defects in bulk crystals, placed in the middle of such stacks' channels, HSE06 gave a value for 43, and was 0.13 eV off on average (7% of the gap). That missed our marks, but beat predicting no change between like cases. Against 24 measured levels of transition metals placed likewise, HSE06 was 0.18 eV off on average (13% of the gap). That passed our check. Against 9 measured levels in insulators, which are less surely assigned, HSE06 gave a value for 7, and was 0.54 eV off on average (8% of the insulator's calculated gap), mostly too low. That missed our marks, but beat predicting no change between like cases. Against 36 measured valence offsets at insulators, HSE06 was 0.73 eV off on average (36% of their size), mostly too low. That missed our marks, but beat predicting no change between like cases. HSE06's isotropic hyperfine couplings were a median of 22% from 9 measured ones. That missed our marks, but beat predicting no change between like cases."], "members": [{"member": "in charge +1, 5.6 Å into the amorphous Al₂O₃ from interface 2, amorphous In₃GaZn₂O₈ over amorphous Al₂O₃; in charge 0, 5.1 Å into the amorphous Al₂O₃ from interface 2, amorphous In₃GaZn₂O₈ over amorphous Al₂O₃ (started beside O71)", "note": "In HSE06 these two charges are never the lowest together. In a cell of twice the area, charge +2 and +1 relaxed to other bonds, which is part of its change there.", "HSE06": 2.67, "HISS": 3.18, "TASK": 1.97, "r²SCAN": 1.86}, {"member": "in charge +1, 1.8 Å into the amorphous Al₂O₃ from interface 2, amorphous In₃GaZn₂O₈ over amorphous Al₂O₃; in charge 0, 1.9 Å into the amorphous Al₂O₃ from interface 2, amorphous In₃GaZn₂O₈ over amorphous Al₂O₃ (started beside O73)", "note": "In HSE06 these two charges are never the lowest together. In HSE06 these atoms have left their sites in the clean stack, by up to 1.6 Å: in charge +1 and 0, O73. The energies and levels of such a charge include that rearrangement. In HSE06's charge +4 the stack has rebonded well beyond the defect, and an atom over 5 Å away has moved by over 1 Å. Its energy and levels include that rearrangement. In HSE06's charge +4 the atoms that have moved or rebonded reach nearly or right across the cell, so that form may need its own periodic images. A cell of twice the area gave no check of it. In HSE06 the far atoms' potential fits the model of charge +4 poorly, so its correction is less sure."}, {"member": "in charge +1, 0.1 Å into the amorphous Al₂O₃ from interface 2, amorphous In₃GaZn₂O₈ over amorphous Al₂O₃; in charge 0, 1.2 Å into the amorphous Al₂O₃ from interface 2, amorphous In₃GaZn₂O₈ over amorphous Al₂O₃ (started beside O136)", "note": "In HSE06 these two charges are never the lowest together. In HSE06 these atoms have left their sites in the clean stack, by up to 2.6 Å: in charge 0, O257. The energies and levels of such a charge include that rearrangement. In HSE06's charge +2, +1 and 0 the stack has rebonded well beyond the defect, and an atom over 5 Å away has moved by over 1 Å. Its energy and levels include that rearrangement. In HSE06's charge 0 the added atom has pushed one of the stack's own over 2 Å away. The place given is the added atom's, and the trap may lie several Å from it. In HSE06's charge +2, +1 and 0 the atoms that have moved or rebonded reach nearly or right across the cell, so that form may need its own periodic images. ", "HSE06": 1.97, "HISS": 2.74, "TASK": 1.07, "r²SCAN": 1.18}, {"member": "in charge +1, 2.4 Å into the amorphous In₃GaZn₂O₈ from interface 2, amorphous In₃GaZn₂O₈ over amorphous Al₂O₃; in charge 0, 2.5 Å into the amorphous In₃GaZn₂O₈ from interface 2, amorphous In₃GaZn₂O₈ over amorphous Al₂O₃ (started beside O135)", "note": "In HSE06 these two charges are never the lowest together. In HSE06 these atoms have left their sites in the clean stack, by up to 1.7 Å: in charge +4, +3 and +2, In34 and Zn58. The energies and levels of such a charge include that rearrangement. In HSE06's charge +4, +3 and +2 the stack has rebonded well beyond the defect, and an atom over 5 Å away has moved by over 1 Å. Its energy and levels include that rearrangement. In a cell of twice the area, charge +1 relaxed to other bonds, which is part of its change there. In HSE06's charge +4, +3 and +2 the atoms that have moved or rebonded reach nearly or right across the cell, so that form may need its own periodic images. In HSE06 the far atoms' potential fits the model of charge +4 poorly, so its correction is less sure.", "HSE06": 2.07, "HISS": 2.61, "TASK": 1.35, "r²SCAN": 1.27}]}, {"quantity": "the formation energy of charge 0, in eV, with atoms exchanged with their elements"}, {"quantity": "the formation energy of charge +3, in eV, with atoms exchanged with their elements and the Fermi level at the valence edge of amorphous In₃GaZn₂O₈"}, {"quantity": "the level +3/+2, in eV over the valence edge of amorphous In₃GaZn₂O₈", "methods_and_checks": ["Plane-wave PAW DFT, with waves that fade out about a cutoff of 510 eV and end at 561, the one k-point (¼, ¼, ¼) and 0.01 eV of Gaussian smearing. The meta-GGA r²SCAN and the screened hybrid HSE06 each relaxed all the atoms, at a fixed lattice. Each cell is a periodic stack of 200 to 350 atoms or so, and a charge's images are corrected for in a model of layered dielectrics. Each charge has the lowest form that a search found near that site with the charge kept at the defect. Where a level lies outside the stack's gap, one of its charges is only metastable, and may lie several eV over a form that gives its carrier to the bands. A layer's band edges are calculated apart, in the same functional on a k-mesh, and lined up by the potential at its inner atoms. They are the bulk material's, and lack a thin layer's confinement, though a monolayer's are those of the lone sheet. A crystal's have r²SCAN's shift from spin–orbit coupling, which nothing else has, and a glass's lie in the tails of its bands. Against 10 measured levels of dangling bonds at Si and SiC under SiO₂, HSE06 was 0.58 eV off on average (28% of the gap). That failed our check, as it did no better between like cases than predicting no change. On Si its +1/0 levels were on average 0.31 eV too low (28%), and its 0/−1 levels 0.13 eV too high (12%). On SiC those of a C adatom over a second-layer C, which may not be the measured centre, were 2.01 eV too high (62%). Against 46 measured levels of main-group defects in bulk crystals, placed in the middle of such stacks' channels, HSE06 gave a value for 43, and was 0.13 eV off on average (7% of the gap). That missed our marks, but beat predicting no change between like cases. Against 24 measured levels of transition metals placed likewise, HSE06 was 0.18 eV off on average (13% of the gap). That passed our check. Against 9 measured levels in insulators, which are less surely assigned, HSE06 gave a value for 7, and was 0.54 eV off on average (8% of the insulator's calculated gap), mostly too low. That missed our marks, but beat predicting no change between like cases. Against 36 measured valence offsets at insulators, HSE06 was 0.73 eV off on average (36% of their size), mostly too low. That missed our marks, but beat predicting no change between like cases. HSE06's isotropic hyperfine couplings were a median of 22% from 9 measured ones. That missed our marks, but beat predicting no change between like cases."], "members": [{"member": "in charge +3, 2.0 Å into the amorphous Al₂O₃ from interface 2, amorphous In₃GaZn₂O₈ over amorphous Al₂O₃; in charge +2, 2.0 Å into the amorphous Al₂O₃ from interface 2, amorphous In₃GaZn₂O₈ over amorphous Al₂O₃ (started beside O73)", "note": "In HSE06 these two charges are never the lowest together. In HSE06 these atoms have left their sites in the clean stack, by up to 1.6 Å: in charge +1 and 0, O73. The energies and levels of such a charge include that rearrangement. In HSE06's charge +4 the stack has rebonded well beyond the defect, and an atom over 5 Å away has moved by over 1 Å. Its energy and levels include that rearrangement. In HSE06's charge +4 the atoms that have moved or rebonded reach nearly or right across the cell, so that form may need its own periodic images. A cell of twice the area gave no check of it. In HSE06 the far atoms' potential fits the model of charge +4 poorly, so its correction is less sure.", "HSE06": 1.0, "HISS": 1.53, "TASK": 0.08, "r²SCAN": 0.09}, {"member": "in charge +3, 4.6 Å into the amorphous In₃GaZn₂O₈ from interface 2, amorphous In₃GaZn₂O₈ over amorphous Al₂O₃; in charge +2, 4.5 Å into the amorphous In₃GaZn₂O₈ from interface 2, amorphous In₃GaZn₂O₈ over amorphous Al₂O₃ (started beside O135)", "note": "In HSE06 these two charges are never the lowest together. In HSE06 these atoms have left their sites in the clean stack, by up to 1.7 Å: in charge +4, +3 and +2, In34 and Zn58. The energies and levels of such a charge include that rearrangement. In HSE06's charge +4, +3 and +2 the stack has rebonded well beyond the defect, and an atom over 5 Å away has moved by over 1 Å. Its energy and levels include that rearrangement. In a cell of twice the area, charge +1 relaxed to other bonds, which is part of its change there. In HSE06's charge +4, +3 and +2 the atoms that have moved or rebonded reach nearly or right across the cell, so that form may need its own periodic images. In HSE06 the far atoms' potential fits the model of charge +4 poorly, so its correction is less sure.", "HSE06": 0.82, "HISS": 1.22, "TASK": 0.23, "r²SCAN": 0.11}], "agreement": {"margin": 0.05, "HISS against HSE06": {"on_each_member's_sign": {"agree": 2, "disagree": 0}, "on_each_pair's_order": {"agree": 1, "disagree": 0}, "mean_difference": 0.465, "mean_absolute_difference_as_percent_of_the_mean_size": 51.1, "mean_absolute_difference_in_changes_between_members_as_percent_of_their_mean_size": 72.2}, "TASK against HSE06": {"on_each_member's_sign": {"agree": 2, "disagree": 0}, "on_each_pair's_order": {"agree": 0, "disagree": 1}, "mean_difference": -0.755, "mean_absolute_difference_as_percent_of_the_mean_size": 83.0, "mean_absolute_difference_in_changes_between_members_as_percent_of_their_mean_size": 183.3}, "r²SCAN against HSE06": {"on_each_member's_sign": {"agree": 2, "disagree": 0}, "on_each_pair's_order": {"agree": 0, "disagree": 0, "too_close_to_tell": 1}, "mean_difference": -0.81, "mean_absolute_difference_as_percent_of_the_mean_size": 89.0, "mean_absolute_difference_in_changes_between_members_as_percent_of_their_mean_size": 111.1}}}, {"quantity": "the level +4/+3, in eV over the valence edge of amorphous In₃GaZn₂O₈", "methods_and_checks": ["Plane-wave PAW DFT, with waves that fade out about a cutoff of 510 eV and end at 561, the one k-point (¼, ¼, ¼) and 0.01 eV of Gaussian smearing. The meta-GGA r²SCAN and the screened hybrid HSE06 each relaxed all the atoms, at a fixed lattice. Each cell is a periodic stack of 200 to 350 atoms or so, and a charge's images are corrected for in a model of layered dielectrics. Each charge has the lowest form that a search found near that site with the charge kept at the defect. Where a level lies outside the stack's gap, one of its charges is only metastable, and may lie several eV over a form that gives its carrier to the bands. A layer's band edges are calculated apart, in the same functional on a k-mesh, and lined up by the potential at its inner atoms. They are the bulk material's, and lack a thin layer's confinement, though a monolayer's are those of the lone sheet. A crystal's have r²SCAN's shift from spin–orbit coupling, which nothing else has, and a glass's lie in the tails of its bands. Against 10 measured levels of dangling bonds at Si and SiC under SiO₂, HSE06 was 0.58 eV off on average (28% of the gap). That failed our check, as it did no better between like cases than predicting no change. On Si its +1/0 levels were on average 0.31 eV too low (28%), and its 0/−1 levels 0.13 eV too high (12%). On SiC those of a C adatom over a second-layer C, which may not be the measured centre, were 2.01 eV too high (62%). Against 46 measured levels of main-group defects in bulk crystals, placed in the middle of such stacks' channels, HSE06 gave a value for 43, and was 0.13 eV off on average (7% of the gap). That missed our marks, but beat predicting no change between like cases. Against 24 measured levels of transition metals placed likewise, HSE06 was 0.18 eV off on average (13% of the gap). That passed our check. Against 9 measured levels in insulators, which are less surely assigned, HSE06 gave a value for 7, and was 0.54 eV off on average (8% of the insulator's calculated gap), mostly too low. That missed our marks, but beat predicting no change between like cases. Against 36 measured valence offsets at insulators, HSE06 was 0.73 eV off on average (36% of their size), mostly too low. That missed our marks, but beat predicting no change between like cases. HSE06's isotropic hyperfine couplings were a median of 22% from 9 measured ones. That missed our marks, but beat predicting no change between like cases."], "members": [{"member": "in charge +4, 1.7 Å into the amorphous Al₂O₃ from interface 2, amorphous In₃GaZn₂O₈ over amorphous Al₂O₃; in charge +3, 2.0 Å into the amorphous Al₂O₃ from interface 2, amorphous In₃GaZn₂O₈ over amorphous Al₂O₃ (started beside O73)", "note": "In HSE06 these two charges are never the lowest together. In HSE06 these atoms have left their sites in the clean stack, by up to 1.6 Å: in charge +1 and 0, O73. The energies and levels of such a charge include that rearrangement. In HSE06's charge +4 the stack has rebonded well beyond the defect, and an atom over 5 Å away has moved by over 1 Å. Its energy and levels include that rearrangement. In HSE06's charge +4 the atoms that have moved or rebonded reach nearly or right across the cell, so that form may need its own periodic images. A cell of twice the area gave no check of it. In HSE06 the far atoms' potential fits the model of charge +4 poorly, so its correction is less sure.", "HSE06": 4.38, "HISS": 5.02, "TASK": 3.24, "r²SCAN": 3.33}, {"member": "in charge +4, 5.5 Å into the amorphous In₃GaZn₂O₈ from interface 2, amorphous In₃GaZn₂O₈ over amorphous Al₂O₃; in charge +3, 4.6 Å into the amorphous In₃GaZn₂O₈ from interface 2, amorphous In₃GaZn₂O₈ over amorphous Al₂O₃ (started beside O135)", "note": "In HSE06 these two charges are never the lowest together. In HSE06 these atoms have left their sites in the clean stack, by up to 1.7 Å: in charge +4, +3 and +2, In34 and Zn58. The energies and levels of such a charge include that rearrangement. In HSE06's charge +4, +3 and +2 the stack has rebonded well beyond the defect, and an atom over 5 Å away has moved by over 1 Å. Its energy and levels include that rearrangement. In a cell of twice the area, charge +1 relaxed to other bonds, which is part of its change there. In HSE06's charge +4, +3 and +2 the atoms that have moved or rebonded reach nearly or right across the cell, so that form may need its own periodic images. In HSE06 the far atoms' potential fits the model of charge +4 poorly, so its correction is less sure.", "HSE06": 4.3, "HISS": 5.05, "TASK": 3.16, "r²SCAN": 3.22}], "agreement": {"margin": 0.05, "HISS against HSE06": {"on_each_member's_sign": {"agree": 2, "disagree": 0}, "on_each_pair's_order": {"agree": 0, "disagree": 0, "too_close_to_tell": 1}, "mean_difference": 0.695, "mean_absolute_difference_as_percent_of_the_mean_size": 16.0, "mean_absolute_difference_in_changes_between_members_as_percent_of_their_mean_size": 137.5}, "TASK against HSE06": {"on_each_member's_sign": {"agree": 2, "disagree": 0}, "on_each_pair's_order": {"agree": 1, "disagree": 0}, "mean_absolute_difference_as_percent_of_the_mean_size": 26.3, "mean_absolute_difference_in_changes_between_members_as_percent_of_their_mean_size": 0.0}, "r²SCAN against HSE06": {"on_each_member's_sign": {"agree": 2, "disagree": 0}, "on_each_pair's_order": {"agree": 1, "disagree": 0}, "mean_difference": -1.06, "mean_absolute_difference_as_percent_of_the_mean_size": 24.5, "mean_absolute_difference_in_changes_between_members_as_percent_of_their_mean_size": 37.5}}}, {"quantity": "the level +4/+2, in eV over the valence edge of amorphous In₃GaZn₂O₈", "methods_and_checks": ["Plane-wave PAW DFT, with waves that fade out about a cutoff of 510 eV and end at 561, the one k-point (¼, ¼, ¼) and 0.01 eV of Gaussian smearing. The meta-GGA r²SCAN and the screened hybrid HSE06 each relaxed all the atoms, at a fixed lattice. Each cell is a periodic stack of 200 to 350 atoms or so, and a charge's images are corrected for in a model of layered dielectrics. Each charge has the lowest form that a search found near that site with the charge kept at the defect. Where a level lies outside the stack's gap, one of its charges is only metastable, and may lie several eV over a form that gives its carrier to the bands. A layer's band edges are calculated apart, in the same functional on a k-mesh, and lined up by the potential at its inner atoms. They are the bulk material's, and lack a thin layer's confinement, though a monolayer's are those of the lone sheet. A crystal's have r²SCAN's shift from spin–orbit coupling, which nothing else has, and a glass's lie in the tails of its bands. Against 10 measured levels of dangling bonds at Si and SiC under SiO₂, HSE06 was 0.58 eV off on average (28% of the gap). That failed our check, as it did no better between like cases than predicting no change. On Si its +1/0 levels were on average 0.31 eV too low (28%), and its 0/−1 levels 0.13 eV too high (12%). On SiC those of a C adatom over a second-layer C, which may not be the measured centre, were 2.01 eV too high (62%). Against 46 measured levels of main-group defects in bulk crystals, placed in the middle of such stacks' channels, HSE06 gave a value for 43, and was 0.13 eV off on average (7% of the gap). That missed our marks, but beat predicting no change between like cases. Against 24 measured levels of transition metals placed likewise, HSE06 was 0.18 eV off on average (13% of the gap). That passed our check. Against 9 measured levels in insulators, which are less surely assigned, HSE06 gave a value for 7, and was 0.54 eV off on average (8% of the insulator's calculated gap), mostly too low. That missed our marks, but beat predicting no change between like cases. Against 36 measured valence offsets at insulators, HSE06 was 0.73 eV off on average (36% of their size), mostly too low. That missed our marks, but beat predicting no change between like cases. HSE06's isotropic hyperfine couplings were a median of 22% from 9 measured ones. That missed our marks, but beat predicting no change between like cases."], "members": [{"member": "in charge +4, 1.7 Å into the amorphous Al₂O₃ from interface 2, amorphous In₃GaZn₂O₈ over amorphous Al₂O₃; in charge +2, 2.0 Å into the amorphous Al₂O₃ from interface 2, amorphous In₃GaZn₂O₈ over amorphous Al₂O₃ (started beside O73)", "note": "In HSE06 these atoms have left their sites in the clean stack, by up to 1.6 Å: in charge +1 and 0, O73. The energies and levels of such a charge include that rearrangement. In HSE06's charge +4 the stack has rebonded well beyond the defect, and an atom over 5 Å away has moved by over 1 Å. Its energy and levels include that rearrangement. In HSE06's charge +4 the atoms that have moved or rebonded reach nearly or right across the cell, so that form may need its own periodic images. A cell of twice the area gave no check of it. In HSE06 the far atoms' potential fits the model of charge +4 poorly, so its correction is less sure.", "HSE06": 2.69, "HISS": 3.28, "TASK": 1.66, "r²SCAN": 1.71}, {"member": "in charge +4, 5.5 Å into the amorphous In₃GaZn₂O₈ from interface 2, amorphous In₃GaZn₂O₈ over amorphous Al₂O₃; in charge +2, 4.5 Å into the amorphous In₃GaZn₂O₈ from interface 2, amorphous In₃GaZn₂O₈ over amorphous Al₂O₃ (started beside O135)", "note": "In HSE06 these atoms have left their sites in the clean stack, by up to 1.7 Å: in charge +4, +3 and +2, In34 and Zn58. The energies and levels of such a charge include that rearrangement. In HSE06's charge +4, +3 and +2 the stack has rebonded well beyond the defect, and an atom over 5 Å away has moved by over 1 Å. Its energy and levels include that rearrangement. In a cell of twice the area, charge +1 relaxed to other bonds, which is part of its change there. In HSE06's charge +4, +3 and +2 the atoms that have moved or rebonded reach nearly or right across the cell, so that form may need its own periodic images. In HSE06 the far atoms' potential fits the model of charge +4 poorly, so its correction is less sure.", "HSE06": 2.56, "HISS": 3.13, "TASK": 1.7, "r²SCAN": 1.66}], "agreement": {"margin": 0.05, "HISS against HSE06": {"on_each_member's_sign": {"agree": 2, "disagree": 0}, "on_each_pair's_order": {"agree": 1, "disagree": 0}, "mean_difference": 0.58, "mean_absolute_difference_as_percent_of_the_mean_size": 22.1, "mean_absolute_difference_in_changes_between_members_as_percent_of_their_mean_size": 15.4}, "TASK against HSE06": {"on_each_member's_sign": {"agree": 2, "disagree": 0}, "on_each_pair's_order": {"agree": 0, "disagree": 0, "too_close_to_tell": 1}, "mean_difference": -0.945, "mean_absolute_difference_as_percent_of_the_mean_size": 36.0, "mean_absolute_difference_in_changes_between_members_as_percent_of_their_mean_size": 130.8}, "r²SCAN against HSE06": {"on_each_member's_sign": {"agree": 2, "disagree": 0}, "on_each_pair's_order": {"agree": 0, "disagree": 0, "too_close_to_tell": 1}, "mean_difference": -0.94, "mean_absolute_difference_as_percent_of_the_mean_size": 35.8, "mean_absolute_difference_in_changes_between_members_as_percent_of_their_mean_size": 61.5}}}, {"quantity": "the formation energy of charge +4, in eV, with atoms exchanged with their elements and the Fermi level at the valence edge of amorphous In₃GaZn₂O₈"}]}